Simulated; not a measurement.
{"formula": "Nb2RuIr5", "space_group": "Pbam", "property": "Bader charges", "method": {"name": "r²SCAN, with Bader's analysis of the density", "program": "our DFT code", "known_error": "In our tests on over 100 crystals, our DFT code's and VASP's mean charges of an element differed by 0.01 e in the median, and by about 0.3 e at most, in perchlorates, where our DFT code's match a calculation with all the electrons."}, "notes": ["A Bader charge is not an oxidation state: in a salt it's usually smaller, and in an alloy it also counts how the atoms share the space.", "Our own script averages the atoms' charges, and gives any maximum of the density on a bond between two like atoms of a non-metal or metalloid to those atoms.", "Electrons between the atoms, as in an electride, count as an atom's unless the density has a maximum there.", "The values leave out spin–orbit coupling."], "values": {"mean_charges_e": {"Nb": 1.62, "Ru": -0.15, "Ir": -0.62}, "mean_basin_volumes_Å3": {"Nb": 11.1, "Ru": 14.2, "Ir": 16.3}}, "structure": {"cell": {"a": 5.511, "b": 11.025, "c": 3.886}, "sites": [["Nb", "4g", 0.2448, 0.123, 0], ["Ru", "2b", 0, 0, 0.5], ["Ir", "2d", 0, 0.5, 0.5], ["Ir", "4g", 0.2489, 0.3753, 0], ["Ir", "4h", 0.0028, 0.7501, 0.5]], "relaxed_in": "r²SCAN", "starting_structure": "a calculated one from the Alexandria database"}, "ground_state": {"method": "r²SCAN", "program": "our DFT code", "energy_above_hull_meV_per_atom": 0, "magnetic_order": "none"}, "run_times": {"this_property": ["Our DFT code, r²SCAN single point with Bader charges (16 atoms, 378 k-points): 22 s on 16 vCPUs (AMD EPYC)."]}}